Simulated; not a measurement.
{"formula": "C13H15Cl2NO3Ru", "space_group": "P-1", "property": "spin–orbit splittings at the band edges", "method": {"name": "r²SCAN with spin–orbit coupling", "program": "dft", "known_error": "In our tests on 11 semiconductors with no atom heavier than tellurium, r²SCAN's split-off energies were typically 5% under the measured ones (in Carrier and Wei, arXiv:cond-mat/0403409), while its gaps are usually too narrow, and its spin splittings have had only one test against measurement (Sakano et al., arXiv:1205.3005)."}, "notes": ["The bands, and so the gap, were made self-consistent with spin–orbit coupling, with no atom moved.", "The crystal has an inversion, which with time reversal keeps every level twofold, so no band's spins are split.", "Coordinates of k are in the reciprocal axes of the conventional cell.", "The remaining notes are on the crystal's structure and ground state.", "In a crystal of molecules, the gap in r²SCAN+rVV10 was typically 35 to 45% narrower than by G₀W₀ in our tests."], "values": {"r²SCAN_gap_without_the_coupling_eV": 2.84, "r²SCAN_gap_with_the_coupling_eV": 2.82, "valence_top_at": "zone-boundary point k = (0.5, 0.5, 0.5)", "conduction_bottom_at": "Γ", "valence_spin_splitting_meV": 0, "valence_spin_splitting_coefficient_α_eV_Å": 0, "conduction_spin_splitting_meV": 0, "conduction_spin_splitting_coefficient_α_eV_Å": 0}, "structure": {"cell": {"a": 7.943, "b": 8.362, "c": 11.314, "alpha": 84.5, "beta": 80.72, "gamma": 76.08}, "sites": [["N", "2i", 0.2216, 0.0315, 0.1288], ["H", "2i", -0.0226, 0.2078, 0.2876], ["H", "2i", 0.0336, 0.3374, 0.4605], ["H", "2i", 0.0958, 0.1043, 0.7196], ["H", "2i", 0.1197, 0.4958, 0.0444], ["H", "2i", 0.1223, 0.2596, 0.8881], ["H", "2i", 0.1, 0.0867, 0.1063], ["H", "2i", 0.1746, 0.8093, 0.3845], ["H", "2i", 0.2661, 0.6393, 0.8153], ["H", "2i", 0.2526, 0.4783, 0.647], ["H", "2i", 0.3136, 0.0545, 0.059], ["H", "2i", 0.3432, 0.4495, 0.8267], ["H", "2i", 0.381, 0.4117, 0.1471], ["H", "2i", 0.4074, 0.572, 0.3185], ["H", "2i", 0.4177, 0.8766, 0.6203], ["H", "2i", 0.4726, 1.0029, 0.7972], ["Ru", "2i", 0.2327, 0.7707, 0.1254], ["C", "2i", 0.0023, 0.7841, 0.2577], ["C", "2i", 0.0127, 0.3045, 0.8384], ["C", "2i", 0.1233, 0.5564, 0.1241], ["C", "2i", 0.1095, 0.1867, 0.3092], ["C", "2i", 0.141, 0.2588, 0.4066], ["C", "2i", 0.1538, 0.7353, 0.317], ["C", "2i", 0.2498, 0.0953, 0.235], ["C", "2i", 0.2724, 0.5087, 0.1822], ["C", "2i", 0.2875, 0.5987, 0.2792], ["C", "2i", 0.312, 0.2371, 0.4312], ["C", "2i", 0.354, 0.3202, 0.5289], ["C", "2i", 0.4203, 0.0692, 0.2611], ["C", "2i", 0.4505, 0.1394, 0.3589], ["O", "2i", 0.2183, 0.4321, 0.5787], ["O", "2i", 0.2909, 0.5387, 0.7724], ["O", "2i", 0.4989, 0.2897, 0.5599], ["Cl", "2i", 0.1915, 0.8568, 0.9176], ["Cl", "2i", 0.4564, 0.2487, 0.9434]], "relaxed_in": "r²SCAN+rVV10", "starting_structure": "a measured one from the Crystallography Open Database"}, "ground_state": {"method": "r²SCAN+rVV10", "program": "dft", "energy_above_hull_meV_per_atom": 167, "magnetic_order": "none"}, "notes_on_the_results": {"notes": ["Without the coupling, neither edge is a threefold level that lies clear of the other bands, so no split-off energy is given.", "The remaining notes are on the crystal's structure and ground state.", "Its volume ends 7% smaller than in the measured structure from which it began. The calculation leaves out thermal and zero-point expansion."]}, "run_times": {"this_property": ["r²SCAN single point, 2 runs (70 atoms): 21 s (18 k-points) and 44 s (60 k-points) on 16 vCPUs (Intel Xeon).", "r²SCAN single point with band energies, 3 runs (70 atoms, 18 k-points): from 15 s (bands at 17 k-points) to 24 s (bands at 69 k-points) on 16 vCPUs, summing to 62 s.", "r²SCAN+SOC single point with band energies (70 atoms, 18 k-points, with a search for the band edges over many further k-points): 33 s on 16 vCPUs (AMD EPYC).", "Together these used 43 vCPU-minutes."]}}